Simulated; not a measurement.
{"material": "PtGa₂ on CdSe(10-10)", "family": "semiconductors under one contact", "design": {"semiconductor": "CdSe", "face": "(10-10)", "contact": "PtGa2"}, "name": "PtGa₂ on CdSe(10-10)", "semiconductor": "CdSe", "semiconductor_face": "(10-10)", "contact": "PtGa2", "contact_structure": "fluorite type", "contact_space_group": "Fm-3m", "spin": "none, so any magnetic order is left out", "terminating_element": null, "segregated_element": null, "method": "Periodic cells of alternating semiconductor and contact, each with two interfaces and its own orientation of the contact, which takes the strain. The learned potential PET-MAD chose each cell's endings and arrangement. Our DFT code then relaxed all but the semiconductor's middle in r²SCAN (PAW, 480 eV). A barrier joins r²SCAN's Fermi level to the bulk's HSE06 band edges through the electrostatic potential in that middle, with spin–orbit coupling in the valence edge. It and the interface energy are means of the cell's two interfaces. The interface energy is against the bulk semiconductor and the strained contact, whose strain energy is the learned potential's, at the chemical potentials given, which are in the middle of any range that is left free, and against the pure element for any added atoms. That with no reservoir has each cell at the potentials that favour it least, of those that the two crystals allow. A relaxation has settled once its forces are under 0.12 eV/Å and the next step promises under 0.03 eV, or once they are under 0.35 eV/Å and two steps have gained under 0.03 eV.", "check_against_measurements": {"summary": "The calculated electron barriers were compared with 84 published values, for cleanly laid metals and a few silicides on 16 semiconductors, and their difference between two semiconductors under one contact was 0.42 eV off (root mean square), or 0.38 eV without two partly finished cases. Diamond, SiC, GaN and ZnO were then set aside, as their barriers had been 0.6 to 1.2 eV off in separate checks of changing the contact, and on the other eleven it was 0.30 eV off, against 0.58 eV for predicting none, with barriers that were 0.16 eV too low on average, and nearly 0.4 eV on ZnS, ZnTe and CdTe. The difference between two contacts on one III–V crystal was worse than predicting none, and so was that between two nitrides or other such compounds on Si or Ge. On Ge, counting a later comparison, six of the seven contacts that were calculated under 0.35 eV measure 0.49 to 0.60. The ordered alloys, InAs, GaSb, AlSb, AlP, BP, BAs, BeTe, CdSe, the polar faces of CdS, compound contacts on any of these but Si and Ge, hole barriers, interface energies and the effect of changing the face are unchecked.", "properties": {"electron barrier": {"bar": "missed, with an error in a change of 0.42 eV, against a bar of 0.40 and 1.50 for predicting no change, once two partly finished cases are counted", "least_change_taken_as_resolved": "0.45 eV"}}, "failed": {"a barrier's change between two contacts on one III–V crystal": "an error in a change of 0.22 eV, against a bar of 0.40 and 0.17 for predicting no change", "a barrier's change between two nitrides or other such compounds on Si or Ge": "an error in a change of 0.36 eV, against a bar of 0.40 and 0.26 for predicting no change"}}, "notes": ["with one cell, the barrier is that of the arrangement found, and another search could give a different one", "every interface is clean and at 0 K; the search lets the outer 3 to 4 Å of each crystal mix, which for a reactive metal can take up most or all of the contact, as that may be only 11 Å thick", "the search is short and can miss the lowest arrangement, and the barriers have no image lowering or band bending", "the k-mesh is shifted to leave out the zone's centre, so states at a band's very edge aren't sampled; a negative barrier means that the Fermi level lies in the band, and its size is rough", "VASP supplied the band edges' small steps from the k-mesh to the true extrema, and the spin–orbit shift"], "caution": "Some of these results are doubtful; see the notes after them.", "electron_barrier_eV": 0.09, "hole_barrier_eV": 1.32, "hse06_band_gap_eV": 1.41, "interface_energy_J_per_m2": 0.59, "interface_energy_with_no_reservoir_J_per_m2": 0.59, "values_are": "means over the cells", "cells_without_a_result": 0, "barrier_standard_error_eV": 0.14, "barrier_standard_error_is": "from the 0.14 eV by which such a contact's cells usually scatter", "chemical_potentials_against_the_elements_eV": {"Cd": -0.76, "Se": -0.76, "Pt": -0.95, "Ga": -0.47}, "cells": [{"contact_face": "(111)", "contact_strains_percent": [3.6, -2.5], "area_angstrom2": 61.6, "formula": "Cd28Ga32Pt16Se28", "electron_barrier_eV": 0.09, "hole_barrier_eV": 1.32, "interface_energy_J_per_m2": 0.59, "k_mesh": [4, 4, 1], "largest_force_eV_per_angstrom": 0.106, "relaxation_settled": true, "thickest_mixed_layer_angstrom": 0.0, "contact_atoms": 48, "contact_atoms_over_3.6_angstrom_from_the_semiconductors": 36, "structure_from_the_learned_potential": {"lattice_angstrom": [[4.346, 7.089, 0.0], [-4.346, 7.089, 0.0], [-0.019, -1.095, 40.13]], "species": ["Ga", "Ga", "Ga", "Ga", "Pt", "Pt", "Pt", "Pt", "Ga", "Ga", "Ga", "Ga", "Cd", "Cd", "Se", "Se", "Se", "Se", "Cd", "Cd", "Cd", "Cd", "Se", "Se", "Cd", "Se", "Cd", "Se", "Cd", "Se", "Cd", "Se", "Cd", "Se", "Cd", "Se", "Cd", "Se", "Cd", "Se", "Cd", "Se", "Cd", "Se", "Cd", "Se", "Cd", "Se", "Cd", "Se", "Cd", "Se", "Cd", "Se", "Cd", "Se", "Se", "Se", "Cd", "Cd", "Cd", "Cd", "Se", "Se", "Se", "Se", "Cd", "Cd", "Ga", "Ga", "Ga", "Ga", "Pt", "Pt", "Pt", "Pt", "Ga", "Ga", "Ga", "Ga", "Ga", "Ga", "Ga", "Ga", "Pt", "Pt", "Pt", "Pt", "Ga", "Ga", "Ga", "Ga", "Ga", "Ga", "Ga", "Ga", "Pt", "Pt", "Pt", "Pt", "Ga", "Ga", "Ga", "Ga"], "cartesian_positions_angstrom": [[-0.0, 5.774, -15.796], [-0.0, 12.862, -15.796], [-2.172, 9.295, -15.756], [2.174, 9.295, -15.756], [-2.173, 4.619, -15.057], [2.173, 4.619, -15.057], [0.0, 8.158, -14.795], [0.0, 1.07, -14.795], [2.173, 7.009, -14.287], [-2.173, 7.009, -14.287], [-0.0, 10.601, -14.13], [-0.0, 3.513, -14.13], [-0.005, 0.22, -12.134], [-0.005, 7.309, -12.134], [-0.007, 11.583, -11.85], [-0.007, 4.494, -11.85], [-2.18, 7.958, -10.679], [2.166, 7.958, -10.678], [2.166, 10.609, -10.631], [-2.18, 10.609, -10.631], [-2.173, 7.081, -8.154], [2.173, 7.081, -8.154], [2.172, 4.417, -8.135], [-2.174, 4.417, -8.135], [-0.0, 3.535, -6.889], [-0.002, 0.873, -6.907], [-0.0, 10.624, -6.889], [-0.002, 7.962, -6.907], [0.0, 14.177, -4.391], [0.0, 11.513, -4.391], [0.0, 7.088, -4.391], [0.0, 4.424, -4.391], [-2.173, 10.633, -3.136], [-2.173, 7.968, -3.136], [2.173, 10.633, -3.136], [2.173, 7.968, -3.136], [-2.173, 7.088, -0.627], [-2.173, 4.424, -0.627], [2.173, 7.088, -0.627], [2.173, 4.424, -0.627], [0.0, 10.633, 0.627], [0.0, 7.968, 0.627], [0.0, 3.544, 0.627], [0.0, 0.879, 0.627], [0.0, 7.088, 3.136], [0.0, 4.424, 3.136], [0.0, 14.177, 3.136], [0.0, 11.513, 3.136], [2.173, 10.633, 4.391], [2.173, 7.968, 4.391], [-2.173, 10.633, 4.391], [-2.173, 7.968, 4.391], [2.17, 7.068, 6.878], [2.169, 4.407, 6.916], [-2.176, 7.068, 6.878], [-2.177, 4.407, 6.916], [-0.004, 7.954, 8.122], [-0.005, 0.865, 8.122], [-0.003, 3.526, 8.165], [-0.003, 10.615, 8.165], [-0.012, 7.021, 10.599], [-0.013, 14.11, 10.599], [-0.012, 4.401, 10.702], [-0.012, 11.49, 10.702], [-2.187, 8.009, 11.743], [2.159, 8.009, 11.743], [2.162, 3.643, 12.084], [-2.184, 3.643, 12.084], [-2.183, 8.119, 14.209], [2.163, 8.119, 14.209], [-0.013, 11.753, 14.244], [-0.013, 4.664, 14.244], [2.16, 3.512, 14.842], [2.16, 10.601, 14.842], [-0.011, 14.119, 15.064], [-0.011, 7.031, 15.064], [-0.011, 2.368, 15.767], [-0.011, 9.457, 15.767], [2.163, 5.885, 15.823], [-2.183, 5.885, 15.823], [2.159, 10.544, 17.436], [-0.016, 14.099, 17.592], [-0.016, 7.01, 17.592], [-2.187, 10.544, 17.436], [-0.015, 9.426, 18.349], [2.157, 5.868, 18.379], [-2.189, 5.868, 18.379], [-0.015, 2.337, 18.349], [-0.015, 4.726, 19.209], [-2.188, 8.311, 19.22], [2.159, 8.311, 19.22], [-0.015, 11.815, 19.209], [-0.018, 9.353, 20.934], [2.157, 5.853, 20.945], [-2.19, 5.853, 20.945], [-0.018, 2.264, 20.934], [-2.192, 8.238, 21.804], [-0.016, 4.707, 21.776], [-0.016, 11.796, 21.776], [2.154, 8.238, 21.805], [2.157, 10.658, 22.553], [4.33, 7.118, 22.73], [-0.017, 7.118, 22.73], [2.157, 3.57, 22.553]]}, "structure_relaxed_in_r2scan": {"lattice_angstrom": [[4.346, 7.089, 0.0], [-4.346, 7.089, 0.0], [-0.014, -1.108, 40.138]], "species": ["Ga", "Ga", "Ga", "Ga", "Pt", "Pt", "Pt", "Pt", "Ga", "Ga", "Ga", "Ga", "Cd", "Cd", "Se", "Se", "Se", "Se", "Cd", "Cd", "Cd", "Cd", "Se", "Se", "Cd", "Se", "Cd", "Se", "Cd", "Se", "Cd", "Se", "Cd", "Se", "Cd", "Se", "Cd", "Se", "Cd", "Se", "Cd", "Se", "Cd", "Se", "Cd", "Se", "Cd", "Se", "Cd", "Se", "Cd", "Se", "Cd", "Se", "Cd", "Se", "Se", "Se", "Cd", "Cd", "Cd", "Cd", "Se", "Se", "Se", "Se", "Cd", "Cd", "Ga", "Ga", "Ga", "Ga", "Pt", "Pt", "Pt", "Pt", "Ga", "Ga", "Ga", "Ga", "Ga", "Ga", "Ga", "Ga", "Pt", "Pt", "Pt", "Pt", "Ga", "Ga", "Ga", "Ga", "Ga", "Ga", "Ga", "Ga", "Pt", "Pt", "Pt", "Pt", "Ga", "Ga", "Ga", "Ga"], "cartesian_positions_angstrom": [[-0.004, 5.768, -15.8], [-0.004, 12.857, -15.8], [-2.176, 9.304, -15.723], [2.17, 9.304, -15.723], [-2.177, 4.643, -15.036], [2.169, 4.643, -15.037], [-0.003, 8.183, -14.812], [-0.003, 1.094, -14.812], [2.17, 7.048, -14.216], [-2.176, 7.048, -14.216], [-0.004, 10.658, -14.158], [-0.004, 3.57, -14.158], [-0.006, 0.176, -12.141], [-0.006, 7.264, -12.141], [-0.005, 11.536, -11.85], [-0.005, 4.447, -11.85], [-2.179, 7.93, -10.68], [2.167, 7.931, -10.68], [2.168, 10.582, -10.627], [-2.179, 10.582, -10.627], [-2.176, 7.073, -8.164], [2.171, 7.072, -8.164], [2.171, 4.412, -8.133], [-2.175, 4.412, -8.133], [-0.002, 3.528, -6.891], [-0.002, 0.868, -6.908], [-0.002, 10.617, -6.891], [-0.002, 7.957, -6.908], [0.0, 14.177, -4.391], [0.0, 11.513, -4.391], [0.0, 7.088, -4.391], [0.0, 4.424, -4.391], [-2.173, 10.633, -3.136], [-2.173, 7.968, -3.136], [2.173, 10.633, -3.136], [2.173, 7.968, -3.136], [-2.173, 7.088, -0.627], [-2.173, 4.424, -0.627], [2.173, 7.088, -0.627], [2.173, 4.424, -0.627], [0.0, 10.633, 0.627], [0.0, 7.968, 0.627], [0.0, 3.544, 0.627], [0.0, 0.879, 0.627], [0.0, 7.088, 3.136], [0.0, 4.424, 3.136], [0.0, 14.177, 3.136], [0.0, 11.513, 3.136], [2.173, 10.633, 4.391], [2.173, 7.968, 4.391], [-2.173, 10.633, 4.391], [-2.173, 7.968, 4.391], [2.168, 7.071, 6.882], [2.168, 4.413, 6.912], [-2.178, 7.071, 6.882], [-2.179, 4.413, 6.912], [-0.005, 7.964, 8.113], [-0.005, 0.875, 8.113], [-0.006, 3.53, 8.168], [-0.006, 10.619, 8.168], [-0.012, 7.051, 10.605], [-0.012, 14.14, 10.605], [-0.012, 4.421, 10.689], [-0.012, 11.51, 10.689], [-2.184, 8.063, 11.725], [2.162, 8.063, 11.725], [2.16, 3.704, 12.108], [-2.186, 3.704, 12.108], [-2.187, 8.07, 14.186], [2.159, 8.07, 14.186], [-0.014, 11.715, 14.202], [-0.014, 4.626, 14.202], [2.16, 3.478, 14.881], [2.16, 10.567, 14.881], [-0.014, 14.1, 15.04], [-0.014, 7.011, 15.04], [-0.014, 2.353, 15.752], [-0.014, 9.442, 15.752], [2.159, 5.892, 15.808], [-2.187, 5.892, 15.808], [2.158, 10.503, 17.449], [-0.016, 14.067, 17.546], [-0.016, 6.978, 17.546], [-2.188, 10.503, 17.449], [-0.016, 9.396, 18.344], [2.157, 5.856, 18.355], [-2.189, 5.856, 18.355], [-0.016, 2.307, 18.344], [-0.016, 4.726, 19.242], [-2.189, 8.295, 19.25], [2.157, 8.295, 19.25], [-0.016, 11.815, 19.242], [-0.017, 9.364, 20.93], [2.156, 5.861, 20.908], [-2.191, 5.861, 20.908], [-0.017, 2.275, 20.93], [-2.19, 8.265, 21.841], [-0.018, 4.724, 21.785], [-0.018, 11.813, 21.785], [2.156, 8.265, 21.841], [2.155, 10.686, 22.602], [4.329, 7.143, 22.746], [-0.017, 7.143, 22.746], [2.155, 3.597, 22.602]]}}], "notes_on_the_results": {"notes": ["at electron barriers under 0.16 eV the Fermi level is inside r²SCAN's own conduction band, whose electrons may hold the barrier up", "the calculated gap is 0.2 to 0.4 eV narrower than the measured one"]}, "run_times": ["structure search with the learned potential PET-MAD (104 atoms): 529 s on 16 vCPUs (Intel Xeon).", "r²SCAN relaxation in our DFT code (104 atoms): 85 s on 16 vCPUs (AMD EPYC).", "r²SCAN single point in our DFT code (104 atoms): 459 s on 16 vCPUs (AMD EPYC)."]}